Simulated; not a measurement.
{"formula": "YPt2CuSi2", "space_group": "P-3m1", "property": "plasma frequency and Fermi velocity", "method": {"name": "r²SCAN", "program": "The DFT code and BoltzTraP2 26.3.1", "known_error": "In our tests on 28 metals, its plasma frequencies missed the measured ones by 13% in the median and were mostly too high, most of all in the magnets Fe and FeSn, at 1.7 and 2.6 times the measured."}, "notes": ["BoltzTraP2 interpolated the bands from 244 irreducible k-points. The sums over the Fermi surface are at 300 K, without spin–orbit coupling. The plasma frequency is Drude's, unscreened. All electrons are taken to have one mean free path λ, which isn't calculated. Correlations that make electrons heavier are left out."], "values": {"plasma_frequency_eV": 6.05, "rms_fermi_velocity_1e5_m_per_s": 7.11, "resistivity_times_mean_free_path_1e-16_ohm_m2": 10.5, "lowest_plasma_frequency_eV": 3.19, "highest_plasma_frequency_eV": 7.05, "resistivity_times_mean_free_path_along_best_axis_1e-16_ohm_m2": 8.06, "resistivity_times_mean_free_path_along_worst_axis_1e-16_ohm_m2": 26.1}, "structure": {"cell": {"a": 4.152, "c": 6.656}, "sites": [["Y", "1a", 0, 0, 0], ["Pt", "2d", "1/3", "2/3", 0.3041], ["Cu", "1b", 0, 0, 0.5], ["Si", "2d", "1/3", "2/3", 0.6931]], "relaxed_in": "r²SCAN", "starting_structure": "a calculated one from the Alexandria database"}, "ground_state": {"method": "r²SCAN", "program": "dft", "energy_above_hull_meV_per_atom": 81, "magnetic_order": "none"}, "notes_on_the_results": {"notes": ["The plasma frequency is 7.05 eV in the ab plane and 3.19 along c, with a root mean square of 6.05. On their own k-mesh, these sums have 0.46 states per eV and atom at the Fermi level.", "The resistivity times λ is 8.06 × 10⁻¹⁶ Ω m² in the ab plane and 26.1 along c, with a harmonic mean of 10.5."]}, "run_times": {"this_property": ["r²SCAN single point with band energies, 3 runs (6 atoms, 450 k-points): from 14 s (bands at 94 k-points) to 31 s (bands at 320 k-points) on 4 vCPUs (Intel Xeon), summing to 72 s.", "BoltzTraP2, band interpolation and Boltzmann transport, 2 runs (6 atoms, 5 bands): 9 s (94 irreducible k-points) and 10 s (244 irreducible k-points) on 4 vCPUs (AMD EPYC).", "Together these used 6.1 vCPU-minutes."]}}